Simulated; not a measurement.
{"formula": "CrSO4", "space_group": "Cmcm", "property": "band gap", "method": {"name": "HSE06, without phonons or spin–orbit coupling", "program": "dft", "known_error": "In our tests on 44 magnetic insulators of 3d metals, HSE06 missed the measured gap, mostly an edge of absorption, by 0.7 eV on average, and was usually too wide."}, "notes": ["Whether the gap is direct is judged in the zone of the magnetic cell, which is twice as large as the crystal's primitive cell and folds its bands.", "Excitations within a partly filled d shell can absorb light far below this gap.", "The remaining notes are on the crystal's structure and ground state.", "r²SCAN+U can choose the wrong magnetic order, or give one to a crystal that really has none."], "caution": "The crystal's structure or ground state is in some doubt; see the notes after the results.", "structure": {"cell": {"a": 5.327, "b": 7.965, "c": 6.819}, "sites": [["Cr", "4a", 0, 0, 0], ["S", "4c", 0, 0.3466, 0.25], ["O", "8f", 0, 0.2446, 0.0705], ["O", "8g", 0.2279, 0.4549, 0.25]], "relaxed_in": "r²SCAN+U (U = 1 eV on Cr)", "starting_structure": "a calculated one from the Open Quantum Materials Database"}, "values": {"band_gap_eV": 2.93, "gap_type": "direct", "least_direct_gap_eV": 2.93, "sizes_of_the_largest_moments_within_atomic_spheres_μB": {"Cr": 3.16}}, "ground_state": {"method": "r²SCAN+U", "program": "dft", "energy_above_hull_meV_per_atom": 150, "band_gap_eV": 1.13, "magnetic_order": "antiferromagnetic"}, "notes_on_the_results": {"notes": ["The remaining notes are on the crystal's structure and ground state.", "Another structure of this formula, one from the Materials Project in space group Pnma, lies 18 meV per atom below the crystal.", "In rougher runs, whose k-points may differ, another magnetic order lies only 0.2 meV per Cr above the one that is given, and has a gap in r²SCAN+U that is about 0.5 eV wider."]}, "run_times": {"this_property": ["HSE06 single point with band energies (24 atoms, 36 k-points, bands at 6 k-points, spin-polarised): 43 s on 16 vCPUs (AMD EPYC)."]}}